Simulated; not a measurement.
{"formula": "ScPtCu2", "space_group": "Pmmn", "property": "optical response and colour of a metal", "method": {"name": "r²SCAN", "program": "dft", "known_error": "In our tests on 21 metals, its reflectance near 633 nm missed the measured one by 4 percentage points in the median, but by 19 to 28 in copper, TiN and AuAl₂, and in an earlier test by 38 in VN."}, "notes": ["The spectrum is that of independent particles, without local fields or spin–orbit coupling. The free electrons' damping isn't calculated, but taken as 0.1 eV. The transitions between bands are smeared by 0.1 eV, and their lifetimes, which would smooth peaks and dips, are left out.", "A reflectance is a flat surface's at normal incidence, and the colour is that of its mirror reflection in daylight. They and ε are means over polarisations. The film is free-standing and has that mean ε, and the sunlight is AM1.5G. The sphere is far smaller than the wavelength, and a value for a range is a mean over photon energy. The dip is the lowest clear local minimum from 390 to 750 nm, and its place is only rough.", "r²SCAN puts the filled d bands of Cu too high, so any transitions from them begin too low, in a true metal by some tenths of an eV.", "The lowest plasmon is taken as the first energy at which ε₁ rises through zero with an ε₂ under 2, or under 5 if that zero is sharp. The strongest peak of energy loss can lie far higher. Over 8 eV ε₁ often grazes zero, so the plasmon can be many eV wide, and another zero could have counted. Its energy hasn't been tested against measurement."], "caution": "The crystal's structure or ground state is in some doubt; see the notes after the results.", "structure": {"origin_choice": 2, "cell": {"a": 4.513, "b": 5.318, "c": 4.858}, "sites": [["Sc", "2a", 0.25, 0.25, 0.1414], ["Pt", "2b", 0.25, 0.75, 0.1854], ["Cu", "4e", 0.25, 0.5026, 0.6501]], "relaxed_in": "r²SCAN", "starting_structure": "a calculated one from the Open Quantum Materials Database"}, "values": {"unscreened_plasma_energy_of_free_electrons_eV": 4.68, "least_unscreened_plasma_energy_over_polarisations_eV": 4.06, "polarisation_of_plasmon_and_onset": "along a", "lowest_plasmon_eV": 13.1, "interband_onset_eV": null, "reflectance_percent": {"450 nm": 52, "550 nm": 47, "633 nm": 46, "650 nm": 45}, "permittivity_at_633_nm": {"ε1": 7.0, "ε2": 17}, "dip_in_reflectance": {"wavelength_nm": 690, "reflectance_percent": 43}, "interband_ε2": {"0.5 eV": 34, "0.75 eV": 32, "1 eV": 33, "1.25 eV": 19, "1.5 eV": 15, "2 eV": 18, "3 eV": 16, "5 eV": 12}, "colour_CIELAB": {"L*": 75, "a*": 0, "b*": -4, "C*": 4}, "sunlight_absorbed_by_an_opaque_piece_percent": 45, "daylight_through_a_10_nm_film_percent": 25, "width_of_hyperbolic_range_eV": 0.0, "absorption_of_a_small_sphere_in_water_um2_per_um3": {"400 to 700 nm": 13, "700 to 1350 nm": 7.4}, "mean_interband_ε2_from_800_to_2500_nm": 27}, "ground_state": {"method": "r²SCAN", "program": "dft", "energy_above_hull_meV_per_atom": 47, "magnetic_order": "none"}, "notes_on_the_results": {"notes": ["The free electrons' plasma energy is 4.68 eV (5.0 along a, 4.9 along b and 4.1 along c). The plasmon is given for light polarised along a, where the crystal conducts best. That polarisation's ε₁ first rises through zero at 1.74 eV, but with an ε₂ of 10 that is too damped to count as a plasmon. The lowest zero that is sharp, or has little loss, is the plasmon at 13.10 eV.", "Up to 8 eV, the mean ε₂ of the transitions between bands has local peaks of 20 at 2.6 eV and 13 at 4.3 eV. For light polarised along a, the ε₂ of the transitions between bands is already over 1 at 0.3 eV, the lowest energy that is looked at, so no onset is given. A clear window, in which it stays under 1 just above the plasmon, is looked for only where the plasmon lies under 5 eV.", "At 633 nm, by axis, ε is 5.3 + 11i along a, 9.5 + 24i along b and 6.2 + 17i along c. Depending on the polarisation, it reflects 38% along a, 52% along b and 46% along c, a contrast of 14 points.", "Between 0.5 and 5 eV, a small sphere of it in water absorbs with its most prominent peak at 1.68 eV, where its cross-section for each volume is 12 μm² per μm³ and ε is −1.7 + 11i for the polarisation that absorbs most. By 5 eV that cross-section has risen further, to 45. The sphere's plasmon needs ε₁ near −3.5 and a small ε₂.", "From 3.68 eV to 4.44 eV, ε₁ is negative for one polarisation and positive for another, and that is the widest of several such stretches. But to count as hyperbolic it has to be larger in size than ε₂ in both, and no such range is 0.05 eV wide. Within that stretch it comes nearest at 3.84 eV, where ε is 1.9 + 8.6i along a, −2.2 + 13i along b and −2.4 + 11i along c.", "The remaining notes are on the crystal's structure and ground state.", "Another structure of this formula, one from Alexandria in space group I4/mmm, lies 7 meV per atom below the crystal."]}, "run_times": {"this_property": ["r²SCAN single point with independent-particle optics (8 atoms, 504 k-points, 252-point k-mesh for the optics, 127 bands, k·p interpolation between the k-points): 84 s on 4 vCPUs (AMD EPYC)."]}}